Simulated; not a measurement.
{"formula": "K2O2", "space_group": "Cmce", "property": "relaxed structure and ground state", "method": {"name": "vdW-DF2", "program": "VASP 6.6.1", "in_general": "The crystal is relaxed with density functional theory in VASP, a plane-wave PAW code, using vdW-DF2, a nonlocal van der Waals functional, with spin. DFT starts from a learned potential's guess (PET-MAD or PET-OMat) where that lies near the starting structure, and from the starting structure too where the guess goes far. A few collinear magnetic orders are tried wherever a moment survives, and the relaxation keeps the starting symmetry unless such an order lowers it. All this is at 0 K, for perfectly ordered crystals, without zero-point energy, spin–orbit coupling or a Hubbard U. VASP gives the energies, forces and stresses, and our own optimiser moves the atoms and the cell, with the stress corrected for the finite cutoff."}, "notes": ["Its formula, as written here, counts as 2 formula units."], "values": {"volume_Å3_per_atom": 19.97, "density_g_per_cm3": 2.29, "formation_energy_eV_per_atom": -1.356, "band_gap_eV": 2.21, "least_direct_gap_eV": 2.28, "magnetic_order": "none"}, "structure": {"cell": {"a": 6.864, "b": 7.103, "c": 6.556}, "sites": [["K", "8e", 0.25, 0.1588, 0.25], ["O", "8f", 0, 0.0895, 0.5723]], "relaxed_in": "vdW-DF2", "starting_structure": "a measured one from the Crystallography Open Database", "before_relaxation": {"space_group": "Cmce", "cell": {"a": 6.736, "b": 7.001, "c": 6.479}, "sites": [["K", "8e", 0.25, 0.16, 0.25], ["O", "8f", 0, 0.088, 0.566]]}}, "measured": ["Measured at an unlisted temperature: a = 6.736 Å, b = 7.001 Å and c = 6.479 Å (Wyckoff, Crystal Structures, volume 1, 1963; COD 9008989). The relaxed volume is 4.6% larger. In the measured cell, the relaxed fractional coordinates put every atom within 0.05 Å of its measured place. One O atom's nearest O in the measured crystal lies at 1.50 Å, and in the relaxed one those two lie 1.59 Å apart. Either the calculation or the measurement may be at fault, since published coordinates are often much less sure than the cell."], "notes_on_the_results": {"notes": ["Relaxed K₂O₂ (its formula unit is taken as KO): space group Cmce, 8 atoms in the primitive cell, 19.97 Å³ per atom, 2.29 g/cm³", "Neighbours: K has 6 O (2 at 2.72, 2 at 2.74 and 2 at 2.77 Å). O has 1 O at 1.59 Å and 6 K (2 at 2.72, 2 at 2.74 and 2 at 2.77 Å). The shortest K–K distance is 3.43 Å.", "Formation energy: −1.356 eV per atom, from bcc K (space group Im-3m) and O₂ molecules.", "Magnetism: no moments survive from a start with parallel spins.", "Band gap (vdW-DF2): 2.21 eV, indirect, from the zone-boundary point k = (0, 1, 0) to a point near k = (0, 0.35, 0). The least direct gap is 2.28 eV, at a point near k = (0, 0.36, 0). Here k is in the reciprocal axes of the conventional cell."]}, "run_times": {"this_calculation": ["VASP, vdW-DF2 single point, 2 runs (8 atoms): 36 s (144 k-points) and 69 s (32 k-points, spin-polarised, light settings) on 16 vCPUs.", "The learned potential PET-OMat, finite-difference Hessian to precondition DFT's relaxation (8 atoms): 10 s on 4 vCPUs (AMD EPYC).", "VASP, vdW-DF2 relaxation (8 atoms, 32 k-points, 4 steps): 2.3 min on 16 vCPUs (AMD EPYC).", "VASP, vdW-DF2 single point with band energies (8 atoms, 72 k-points, bands at 104 k-points): 55 s on 16 vCPUs (AMD EPYC).", "Together these used 80 vCPU-minutes."]}}